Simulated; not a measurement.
{"formula": "ScAgAl", "space_group": "P6_3/mmc", "property": "relaxed structure and formation energy", "method": {"name": "r²SCAN", "program": "dft", "known_error": "On alloys and other crystals with few anions or none in our tests, it missed measured formation enthalpies by 0.05 eV per atom and volumes by 1.5% on average. Its competing phases and elements may have used any of our builds. Put on one zero, their energies agreed within 0.13 meV per atom in nine of ten, but about one magnetic run in fifty ended in another state."}, "notes": ["A learned potential took the relaxation's first steps, and DFT finished it. No distortion of lower symmetry was looked for, except any that an order of spins or orbitals brings, so the crystal may be unstable against one.", "The hull is built from a list of measured and predicted phases of these elements, in the same method. Most of those were relaxed by a learned potential and then loosely by DFT, which in a few left the potential's cell as it was.", "In our tests the cohesive energies of 22 transition metals missed by 0.4 eV per atom on average, and a compound carries its elements' errors in proportion.", "The states at the Fermi level are averaged over about 0.1 eV.", "The formation energy is relative to hcp Sc (ferromagnetic in r²SCAN, unlike the real metal; the moments lower that metal by about 40 meV per Sc atom), fcc Ag and fcc Al."], "caution": "Some of these results are doubtful; see the notes after them.", "structure": {"cell": {"a": 4.509, "c": 6.373}, "sites": [["Sc", "2a", 0, 0, 0], ["Ag", "2c", "1/3", "2/3", 0.25], ["Al", "2d", "1/3", "2/3", 0.75]], "relaxed_in": "r²SCAN", "before_relaxation": {"source": "a calculated one from the Alexandria database", "space_group": "P6_3/mmc", "cell": {"a": 4.566, "c": 6.285}, "sites": [["Sc", "2a", 0, 0, 0], ["Ag", "2c", "1/3", "2/3", 0.25], ["Al", "2d", "1/3", "2/3", 0.75]]}}, "values": {"formation_energy_eV_per_atom": -0.376, "energy_above_hull_meV_per_atom": 38, "cohesive_energy_eV_per_atom": 3.87, "band_gap_eV": 0.0, "states_at_fermi_level_per_eV_per_atom": 0.61, "unenhanced_sommerfeld_coefficient_mJ_per_K2_per_mol_of_atoms": 1.44, "density_g_per_cm3": 5.32, "volume_Å3_per_atom": 18.7, "magnetic_order": "none", "dimensions_of_bonding": 3, "is_polar": false, "nearest_neighbours_Å": {"Ag–Al": 2.6, "Sc–Ag": 3.05}, "neighbours": {"Sc": "6 Ag at 3.05 Å, 6 Al at 3.05 Å and 2 Sc at 3.19 Å", "Ag": "5 Al (3 at 2.60 and 2 at 3.19 Å) and 6 Sc at 3.05 Å", "Al": "5 Ag (3 at 2.60 and 2 at 3.19 Å) and 6 Sc at 3.05 Å"}, "lowest_mixture_of_other_formulas": [{"formula": "Sc2AgAl3", "space_group": "P6_3/mmc", "share_of_atoms": 0.667, "formation_energy_eV_per_atom": -0.475, "structure_is_from": "our own calculations"}, {"formula": "ScAg2", "space_group": "I4/mmm", "share_of_atoms": 0.333, "formation_energy_eV_per_atom": -0.292, "structure_is_from": "the Materials Project"}], "energy_above_that_mixture_meV_per_atom": 38}, "notes_on_the_results": {"notes": ["Another structure of this formula, one from Alexandria in space group P-6m2, lies 15 meV per atom below the crystal. That structure has a formation energy of −0.390 eV per atom and 18.8 Å³ per atom, and is listed with 3 atoms in its primitive cell. On its own mesh of k-points, that structure's gap is zero in r²SCAN.", "No lower state came from starting with parallel or opposed spins."]}, "run_times": {"relaxation_and_ground_state": ["The learned potential PET-MAD, first guess at the structure, which DFT may not use (6 atoms): 12 s on 4 vCPUs (AMD EPYC).", "r²SCAN single point, 8 runs: from 10 s (6 atoms, 968 k-points) to 30 s (12 atoms, 192 k-points, spin-polarised, light settings) on 4 vCPUs (Intel Xeon), summing to 2.0 min.", "r²SCAN single point, 3 runs (12 atoms, 192 k-points, spin-polarised, light settings): 12 to 24 s each on 16 vCPUs (Intel Xeon), summing to 54 s.", "r²SCAN relaxation (6 atoms, 384 k-points, 4 steps): 10 s on 4 vCPUs (Intel Xeon).", "r²SCAN single point with band energies (6 atoms, 486 k-points, bands at 182 k-points): 13 s on 4 vCPUs (Intel Xeon).", "Together these used 25 vCPU-minutes."]}}